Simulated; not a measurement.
{"formula": "Sr2ScO3Cl", "space_group": "P4/nmm", "property": "electric field gradients and quadrupole couplings", "method": {"name": "r²SCAN", "program": "dft", "known_error": "In our tests on 74 crystals, 83 quadrupole couplings of various elements lay typically 10% from the measured ones, and within 25% four times in five, though small ones can be far off."}, "notes": ["The gradients are for atoms at rest. Vzz is the tensor's principal value of largest size. A coupling is the size of eQVzz/h, for the isotope's tabulated quadrupole moment Q (Stone, IAEA, INDC(NDS)-0833, 2021). A site's number counts its element's sites in the structure's order.", "The remaining notes are on the crystal's structure and ground state.", "The gap in r²SCAN is typically 20 to 30% too narrow, by our tests."], "structure": {"origin_choice": 2, "cell": {"a": 4.08, "c": 14.119}, "sites": [["Sr", "2c", 0.25, 0.25, 0.0958], ["Sr", "2c", 0.25, 0.25, 0.3474], ["Sc", "2c", 0.25, 0.25, 0.7863], ["O", "2c", 0.25, 0.25, 0.926], ["O", "4f", 0.75, 0.25, 0.2366], ["Cl", "2c", 0.25, 0.25, 0.5753]], "relaxed_in": "r²SCAN", "starting_structure": "a calculated one from the Open Quantum Materials Database"}, "values": {"sites": {"Sr1": {"Vzz_1e21_V_per_m2": -7.71, "asymmetry": 0.0, "isotope": "87Sr", "quadrupole_coupling_size_MHz": 56.9, "highest_NQR_line_MHz": 9.48}, "Sr2": {"Vzz_1e21_V_per_m2": 0.64, "asymmetry": 0.0, "isotope": "87Sr", "quadrupole_coupling_size_MHz": 4.7, "highest_NQR_line_MHz": 0.783}, "Sc": {"Vzz_1e21_V_per_m2": 5.53, "asymmetry": 0.0, "isotope": "45Sc", "quadrupole_coupling_size_MHz": 29.4, "highest_NQR_line_MHz": 6.3}, "O1": {"Vzz_1e21_V_per_m2": -3.17, "asymmetry": 0.0, "isotope": "17O", "quadrupole_coupling_size_MHz": 1.96, "highest_NQR_line_MHz": 0.589}, "O2": {"Vzz_1e21_V_per_m2": 1.66, "asymmetry": 0.7, "isotope": "17O", "quadrupole_coupling_size_MHz": 1.03, "highest_NQR_line_MHz": 0.285}, "Cl": {"Vzz_1e21_V_per_m2": 0.64, "asymmetry": 0.0, "Vzz_axis": "along c (along its bonds to Sc and Sr)", "isotope": "35Cl", "quadrupole_coupling_size_MHz": 1.27, "highest_NQR_line_MHz": 0.637}}}, "ground_state": {"method": "r²SCAN", "program": "dft", "energy_above_hull_meV_per_atom": 0, "magnetic_order": "none"}, "notes_on_the_results": {"notes": ["By Löwdin's projections, Cl's p orbital along the axis of Vzz holds 1.81 electrons, and the two across it 1.82 each on average. These counts move charge from anions to cations, so they compare only between sites with like neighbours, and to about 0.03 electron. In our tests an imbalance of under 0.2 electron followed the gradient poorly."]}, "run_times": {"this_property": ["r²SCAN single point with electric field gradients (14 atoms, 243 k-points): 9 s on 4 vCPUs (AMD EPYC).", "r²SCAN single point (14 atoms, 243 k-points): 12 s on 4 vCPUs (AMD EPYC).", "Together these used 84 vCPU-seconds."]}}